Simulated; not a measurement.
{"formula": "TiRhPdGe", "space_group": "I-4m2", "property": "plasma frequency and Fermi velocity", "method": {"name": "r²SCAN", "program": "The DFT code and BoltzTraP2 26.3.1", "known_error": "In our tests on 28 metals, its plasma frequencies missed the measured ones by 13% in the median and were mostly too high, most of all in the magnets Fe and FeSn, at 1.7 and 2.6 times the measured."}, "notes": ["BoltzTraP2 interpolated the bands from 1440 irreducible k-points. The sums over the Fermi surface are at 300 K, without spin–orbit coupling, averaged over magnetic domains. The plasma frequency is Drude's, unscreened. All electrons are taken to have one mean free path λ, which isn't calculated. Correlations that make electrons heavier are left out.", "These are the figures of the magnetic order that is given, and can change much with that order."], "caution": "The crystal's structure or ground state is in some doubt; see the notes after the results.", "structure": {"cell": {"a": 3.902, "c": 7.595}, "sites": [["Ti", "2a", 0, 0, 0], ["Rh", "2c", 0, 0.5, 0.25], ["Pd", "2d", 0, 0.5, 0.75], ["Ge", "2b", 0, 0, 0.5]], "relaxed_in": "r²SCAN", "starting_structure": "a calculated one from the Alexandria database"}, "values": {"plasma_frequency_eV": 2.96, "rms_fermi_velocity_1e5_m_per_s": 2.71, "resistivity_times_mean_free_path_1e-16_ohm_m2": 17.4, "lowest_plasma_frequency_eV": 2.95, "highest_plasma_frequency_eV": 2.99, "resistivity_times_mean_free_path_along_best_axis_1e-16_ohm_m2": 16.0, "resistivity_times_mean_free_path_along_worst_axis_1e-16_ohm_m2": 20.9}, "ground_state": {"method": "r²SCAN", "program": "dft", "energy_above_hull_meV_per_atom": 78, "magnetic_order": "antiferromagnetic", "kind_of_order_is_decided_in_this_method": false}, "notes_on_the_results": {"notes": ["The plasma frequency is 2.95 eV in the ab plane and 2.99 along c, with a root mean square of 2.96. On their own k-mesh, these sums have 0.66 states per eV and atom at the Fermi level.", "The resistivity times λ is 16.0 × 10⁻¹⁶ Ω m² in the ab plane and 20.9 along c, with a harmonic mean of 17.4.", "The remaining notes are on the crystal's structure and ground state.", "The magnetic order is undecided, since the lowest states are too close to rank with confidence. Only some starts reach its moments, and DFT often gives such a metal moments that the real one lacks, so this one's may not be real."]}, "run_times": {"this_property": ["r²SCAN single point with band energies, 6 runs (8 atoms, 1,728 k-points, spin-polarised): from 62 s (bands at 202 k-points) to 79 s (bands at 518 k-points) on 16 vCPUs, summing to 7.1 min.", "BoltzTraP2, band interpolation and Boltzmann transport, 3 runs (8 atoms, 12 bands): from 4 s (202 irreducible k-points) to 14 s (1,440 irreducible k-points) on 4 vCPUs, summing to 23 s.", "Together these used 1.9 vCPU-hours."]}}